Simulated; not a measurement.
{"formula": "FeIn2O4", "space_group": "I4_1/amd", "property": "effective masses", "method": {"name": "r²SCAN+U without spin–orbit coupling or phonons, as the bare bands' conductivity masses, averaged over each edge's carriers at 300 K", "program": "The DFT code and BoltzTraP2 26.3.1"}, "notes": ["A carrier's mass is the harmonic mean over directions.", "The distance to the next band is the least at one k-point, among the states within 0.1 eV of the edge.", "Spin–orbit coupling on its heavy atoms can change the masses markedly.", "The moments are held in their order, which a real crystal may have lost at 300 K. Another order, even of nearly the same energy, can halve or double a heavy mass.", "These masses can depend strongly on the U, and with the same U two codes differed by a quarter in one of our tests. Real carriers in such a crystal may hop as small polarons, which are left out.", "Coordinates of k are in the reciprocal axes of the conventional cell.", "The remaining notes are on the crystal's structure and ground state.", "In our tests on oxides, the gap in r²SCAN with a U missed measured ones by 0.5 eV on average, and was about as often too wide as too narrow.", "r²SCAN+U can choose the wrong magnetic order, or give one to a crystal that really has none."], "caution": "Some of these results are doubtful; see the notes after them.", "values": {"electron_mass_mₑ": 0.27, "electron_masses_by_direction_mₑ": {"in the ab plane": 0.27, "along c": 0.26}, "electron_density_of_states_mass_mₑ": 0.26, "effective_density_of_conduction_states_at_300_K_per_cm3": 3.3e+18, "conduction_bottom_at": "Γ", "distance_to_the_next_conduction_band_of_its_spin_eV": 2.57, "hole_mass_mₑ": 4.7, "hole_masses_by_direction_mₑ": {"in the ab plane": 4.0, "along c": 7.2}, "hole_density_of_states_mass_mₑ": 4.1, "effective_density_of_valence_states_at_300_K_per_cm3": 2.1e+20, "valence_top_at": "zone-boundary point k = (0, 0, 1)", "distance_to_the_next_valence_band_of_its_spin_eV": 1.47}, "structure": {"origin_choice": 2, "cell": {"a": 6.308, "c": 9.142}, "sites": [["Fe", "4a", 0, 0.75, 0.125], ["In", "8d", 0, 0, 0.5], ["O", "16h", 0, 0.0119, 0.261]], "relaxed_in": "r²SCAN+U (U = 2.5 eV on Fe)", "starting_structure": "a calculated one from the Open Quantum Materials Database"}, "ground_state": {"method": "r²SCAN+U", "program": "dft", "energy_above_hull_meV_per_atom": 36, "magnetic_order": "antiferromagnetic"}, "notes_on_the_results": {"notes": ["The gap of these bands, 0.41 eV, is well under HSE06's, 0.94, but HSE06 can overstate the gaps of such compounds, so either may be the nearer.", "The real crystal may be a metal, without these band edges.", "The remaining notes are on the crystal's structure and ground state.", "The lowest calculated mixture of competing phases rests on the fitted energy of Fe, with which that metal's compounds are usually off by 0.1 eV for each of its atoms, and seldom by over 0.3. Alloys and other metal-rich compounds of Fe are left out in r²SCAN+U, and one of them might lower the mixture."], "on_the_method": {"known_error": "We have no test on magnets or on bands as narrow as its holes', whose masses depend strongly on the functional and the U, and whose real carriers often hop as small polarons."}}, "run_times": {"this_property": ["r²SCAN+U single point with band energies, 6 runs (14 atoms, 200 k-points, spin-polarised): from 16 s (bands at 46 k-points) to 52 s (bands at 320 k-points) on 16 vCPUs (AMD EPYC), summing to 3.0 min.", "BoltzTraP2, band interpolation and Boltzmann transport (14 atoms, 4 bands, 184 irreducible k-points): 10 s on 4 vCPUs (AMD EPYC).", "Together these used 49 vCPU-minutes."]}}